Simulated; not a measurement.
{"formula": "Fe7Ir", "space_group": "I4/mmm", "property": "magnetic ground state among collinear orders", "method": {"name": "r²SCAN", "program": "dft", "known_error": "On metals of V to Ni other than oxides and halides in our tests, it told rightly whether a magnet has a net moment or is an antiferromagnet in 82 of 96, made strong magnets' net moments 14% too large on average, and gave moments to 13 of 22 that have no magnetic order. Its competing phases and elements may have used one too. Put on one zero, their energies agreed within 0.13 meV per atom in nine of ten, but about one magnetic run in fifty ended in another state."}, "notes": ["The moments are spins alone, and a site's is that within a sphere whose radius is about 0.4 of its atom's shortest bond.", "A label such as Fe1 counts that element's sites, in the structure's order.", "The values with spin–orbit coupling rest on a further run, with no atom moved and the spins started along c. All the others leave it out.", "Moments that are too large can reverse the polarisation's sign, as they do in iron.", "In our tests r²SCAN made most magnetic metals' net moments too large, a few by over half. A weak moment can be several times too large, and even a large one may not be real.", "The magnetic orders were compared without spin–orbit coupling, which is strong on Ir, and can change which is lowest."], "caution": "Some of these results are doubtful; see the notes after them.", "structure": {"cell": {"a": 4.115, "c": 11.546}, "sites": [["Fe", "2a", 0, 0, 0], ["Fe", "4e", 0, 0, 0.2481], ["Fe", "8g", 0, 0.5, 0.1281], ["Ir", "2b", 0, 0, 0.5]], "relaxed_in": "r²SCAN", "starting_structure": "a calculated one from the Alexandria database"}, "values": {"magnetic_order": "ferromagnetic", "kind_of_order_is_decided_in_this_method": true, "net_moment_μB_per_formula_unit": 20.03, "magnetisation_T": 2.39, "site_moments_μB": {"Fe1": 2.9, "Fe2": 2.81, "Fe3": 2.94, "Ir": 0.74}, "spin_polarisation_at_fermi_level_percent": -58, "with_spin_orbit": {"sizes_of_spin_moments_μB": {"Fe": {"from": 2.8, "to": 2.93}, "Ir": 0.72}, "net_spin_moment_μB_per_formula_unit": 19.93}, "without_it_on_the_same_k_points": {"sizes_of_spin_moments_μB": {"Fe": {"from": 2.8, "to": 2.94}, "Ir": 0.74}, "net_spin_moment_μB_per_formula_unit": 19.99}, "list_of_orders": [{"order": "parallel spins", "energy_meV_per_magnetic_atom": 0}, {"order": "spins opposed in none of the Fe2–Fe3 pairs at 2.48 Å, none at 2.51 Å and half of the Fe1–Fe3 pairs at 2.53 Å", "energy_meV_per_magnetic_atom": 105}, {"order": "spins opposed in 1/4 of the Fe2–Fe3 pairs at 2.48 Å, 1/4 at 2.51 Å and 1/4 of the Fe1–Fe3 pairs at 2.53 Å", "energy_meV_per_magnetic_atom": 175}, {"order": "spins opposed in all of the Fe2–Fe3 pairs at 2.48 Å, none at 2.51 Å and none of the Fe1–Fe3 pairs at 2.53 Å", "energy_meV_per_magnetic_atom": 240}]}, "ground_state": {"method": "r²SCAN", "program": "dft", "energy_above_hull_meV_per_atom": 0}, "notes_on_the_results": {"notes": ["By their coarse meshes of k-points, the list's energies can be several meV off.", "The polarisation is averaged over about 0.1 eV, and is negative since it favours the minority spin.", "This is the lowest state found from 24 collinear starts. The list's distances and energies, per Fe, are from rougher runs with fewer k-points, on the structure relaxed from parallel spins. With the two compared states relaxed and with the full k-points, the best other state lies 98 meV per Fe higher. The list leaves out further states, from +196 up."]}}